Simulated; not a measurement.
{"formula": "Cu4Au3Ga2", "space_group": "C2/m", "property": "plasma frequency and Fermi velocity", "method": {"name": "r²SCAN", "program": "The DFT code and BoltzTraP2 26.3.1", "known_error": "In our tests on 28 metals, its plasma frequencies missed the measured ones by 13% in the median and were mostly too high, most of all in the magnets Fe and FeSn, at 1.7 and 2.6 times the measured."}, "notes": ["BoltzTraP2 interpolated the bands from 1214 irreducible k-points. The sums over the Fermi surface are at 300 K, without spin–orbit coupling. The plasma frequency is Drude's, unscreened. All electrons are taken to have one mean free path λ, which isn't calculated. Correlations that make electrons heavier are left out."], "values": {"plasma_frequency_eV": 7.03, "rms_fermi_velocity_1e5_m_per_s": 10.2, "resistivity_times_mean_free_path_1e-16_ohm_m2": 10.5, "lowest_plasma_frequency_eV": 6.65, "highest_plasma_frequency_eV": 7.61, "resistivity_times_mean_free_path_along_best_axis_1e-16_ohm_m2": 8.97, "resistivity_times_mean_free_path_along_worst_axis_1e-16_ohm_m2": 11.8}, "structure": {"cell": {"a": 8.723, "b": 4.382, "c": 6.945, "beta": 103.65}, "sites": [["Cu", "4i", 0.1148, 0, 0.6588], ["Cu", "4i", 0.3203, 0, 0.9925], ["Au", "2a", 0, 0, 0], ["Au", "4i", 0.4347, 0, 0.6694], ["Ga", "4i", 0.2354, 0, 0.3122]], "relaxed_in": "r²SCAN", "starting_structure": "a calculated one from the Alexandria database"}, "ground_state": {"method": "r²SCAN", "program": "dft", "energy_above_hull_meV_per_atom": 55, "magnetic_order": "none"}, "notes_on_the_results": {"notes": ["The plasma frequency is 7.61 eV along b, 6.79 at 3° from [101] and 6.65 at 10° from [10−1], with a root mean square of 7.03. On their own k-mesh, these sums have 0.26 states per eV and atom at the Fermi level.", "The resistivity times λ is 8.97 × 10⁻¹⁶ Ω m² along b, 11.2 at 14° from the normal to the bc plane and 11.8 at 14° from c, with a harmonic mean of 10.5."]}, "run_times": {"this_property": ["r²SCAN single point with band energies, 6 runs (9 atoms, 384 k-points): from 16 s (bands at 160 k-points) to 30 s (bands at 320 k-points) on 16 vCPUs (Intel Xeon), summing to 2.3 min.", "BoltzTraP2, band interpolation and Boltzmann transport, 3 runs (9 atoms, 6 bands): from 12 s (432 irreducible k-points) to 22 s (1,214 irreducible k-points) on 4 vCPUs (AMD EPYC), summing to 48 s.", "Together these used 40 vCPU-minutes."]}}